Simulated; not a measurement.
{"formula": "Rb2CuPu3O12", "space_group": "P-1", "property": "electric field gradients and quadrupole couplings", "method": {"name": "r²SCAN+U (U = 1 eV on Pu)", "program": "dft", "known_error": "In our tests on 74 crystals, none a known magnet or with a U, 83 quadrupole couplings lay typically 10% from the measured ones, but small ones can be far off, and in four salts with nearly degenerate d orbitals Fe's Mössbauer splittings were mostly 1.6 to 3 times too large."}, "notes": ["The gradients are for atoms at rest. Vzz is the tensor's principal value of largest size. A coupling is the size of eQVzz/h, for the isotope's tabulated quadrupole moment Q (Stone, IAEA, INDC(NDS)-0833, 2021). A site's number counts its element's sites in the structure's order.", "Spin–orbit coupling is left out, which can move the gradients at and beside Pu. In our tests it moved some heavy elements' by next to nothing, and Bi's in Bi₂Se₃ by over half.", "The gradients are those of the magnetic state, whose order, uneven filling of the orbitals or slight distortion can give a site a gradient or an asymmetry that the structure's symmetry forbids. Where it makes a site's atoms differ, the largest is given. An NQR line leaves out the hyperfine field of that order, which would split it.", "The remaining notes are on the crystal's structure and ground state.", "With spin–orbit coupling a gap in r²SCAN+U is usually too narrow, so it needn't be nearer the real one than the gap without.", "r²SCAN+U can choose the wrong magnetic order, or give one to a crystal that really has none.", "With a U, an order of the f orbitals can distort a crystal far more than it really does."], "caution": "Some of these results are doubtful; see the notes after them.", "values": {"sites": {"Rb": {"Vzz_1e21_V_per_m2": -2.2, "asymmetry": 0.16, "isotope": "87Rb", "quadrupole_coupling_size_MHz": 7.09, "highest_NQR_line_MHz": 3.56}, "Cu": {"Vzz_1e21_V_per_m2": -13.4, "asymmetry": 0.03, "Vzz_axis": "at 89° to its shortest bond (to O)", "isotope": "63Cu", "quadrupole_coupling_size_MHz": 71.4, "highest_NQR_line_MHz": 35.7}, "Pu1": {"Vzz_1e21_V_per_m2": null}, "Pu2": {"Vzz_1e21_V_per_m2": null}, "Pu3": {"Vzz_1e21_V_per_m2": null}, "O1": {"Vzz_1e21_V_per_m2": 7.95, "asymmetry": 0.43, "isotope": "17O", "quadrupole_coupling_size_MHz": 4.92, "highest_NQR_line_MHz": 1.43}, "O2": {"Vzz_1e21_V_per_m2": 5.35, "asymmetry": 0.62, "isotope": "17O", "quadrupole_coupling_size_MHz": 3.31, "highest_NQR_line_MHz": 0.934}, "O3": {"Vzz_1e21_V_per_m2": 6.05, "asymmetry": 0.48, "isotope": "17O", "quadrupole_coupling_size_MHz": 3.75, "highest_NQR_line_MHz": 1.08}, "O4": {"Vzz_1e21_V_per_m2": 7.46, "asymmetry": 0.56, "isotope": "17O", "quadrupole_coupling_size_MHz": 4.62, "highest_NQR_line_MHz": 1.31}, "O5": {"Vzz_1e21_V_per_m2": 6.04, "asymmetry": 0.83, "isotope": "17O", "quadrupole_coupling_size_MHz": 3.74, "highest_NQR_line_MHz": 1.02}, "O6": {"Vzz_1e21_V_per_m2": 4.32, "asymmetry": 0.7, "isotope": "17O", "quadrupole_coupling_size_MHz": 2.67, "highest_NQR_line_MHz": 0.743}}}, "structure": {"cell": {"a": 7.176, "b": 7.189, "c": 7.679, "alpha": 64.78, "beta": 64.27, "gamma": 65.77}, "sites": [["Rb", "2i", 0.4049, 0.3659, 0.3281], ["Cu", "1a", 0, 0, 0], ["Pu", "1b", 0, 0, 0.5], ["Pu", "1c", 0, 0.5, 0], ["Pu", "1d", 0.5, 0, 0], ["O", "2i", 0.0624, 0.6991, 0.0544], ["O", "2i", 0.0688, 0.0974, 0.6394], ["O", "2i", 0.0753, 0.6563, 0.7166], ["O", "2i", 0.3, 0.9582, 0.9319], ["O", "2i", 0.302, 0.9307, 0.3385], ["O", "2i", 0.3401, 0.316, 0.9568]], "relaxed_in": "r²SCAN+U (U = 1 eV on Pu)", "starting_structure": "a calculated one from the Alexandria database"}, "ground_state": {"method": "r²SCAN+U", "program": "dft", "energy_above_hull_meV_per_atom": 102, "magnetic_order": "ferrimagnetic"}, "notes_on_the_results": {"notes": ["In 10²¹ V/m², Vzz comes out as +90.0 (asymmetry 0.46) at Pu1, −55.8 (asymmetry 0.18) at Pu2 and +39.3 (asymmetry 0.74) at Pu3. That isn't given as a value, since the f shell may be partly filled, and this calculation can't be relied on for which of its orbitals are filled.", "By Löwdin's projections, Cu's d orbitals hold 9.22 electrons, and dxy + dx²−y² − (dxz + dyz)/2 − dz² is −0.60, with z along the axis of Vzz. These counts move charge from anions to cations, so they compare only between sites with like neighbours, and to about 0.03 electron. A positive imbalance makes Vzz more positive, but uneven p orbitals, which aren't counted, often outweigh it.", "Where the asymmetry is near 1, Vzz's sign and axis say little.", "The remaining notes are on the crystal's structure and ground state.", "The crystal's relaxation began in space group R-3m with 18 atoms in the primitive cell, and didn't keep that symmetry.", "The ground state's moments on plutonium are the spins alone, without the orbital moments that spin–orbit coupling brings. The real moments on plutonium, and their order, may be quite different, or they may vanish.", "The electrons with a U may settle in several states, and this is the lowest that a search found in this cell.", "The crystal has moments on Cu, which has no U, and in our tests on such compounds the gap in r²SCAN+U was typically a third of HSE06's."]}, "run_times": {"this_property": ["r²SCAN+U single point with electric field gradients (18 atoms, 144 k-points, spin-polarised): 2.4 min on 16 vCPUs (Intel Xeon).", "r²SCAN+U single point (18 atoms, 144 k-points, spin-polarised): 3.4 min on 16 vCPUs (Intel Xeon).", "Together these used 93 vCPU-minutes."]}}